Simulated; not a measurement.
{"formula": "Sr2CeYCu2RuO10", "space_group": "I4mm", "property": "orbital make-up of the electronic states", "method": {"name": "r²SCAN+U (U = 3 eV on Cu), with Löwdin's projections of the states", "program": "our DFT code", "known_error": "In our tests on eleven compounds of Cr to Ni, VASP's U, which acts on other orbitals than our DFT code's, gave the d states 1 to 9 points more of the valence edge, in one made the lowest empty state another band's, and moved the d states' centre up by up to 0.4 eV and the anion's p down by up to 0.6 in the five where those were compared, while another choice of orbitals often changes a share by 10 to 60% of itself."}, "notes": ["Our DFT code projects the states on free atoms' orbitals, made orthogonal by Löwdin's method, and our own script averages over energy, so counts and shares are approximate.", "A shell's centre is the mean energy of the middle 80% of its filled states, over all its element's atoms, and its marks are the means around their 10% and 90% points. Its count includes its share of the bonds, so a formally empty shell has one too.", "What a shell has below the lowest energy that is counted, as in the 2s bands of N, O and F, is left out, so its count can be short.", "Energies are from the valence-band top, and states are counted down to −12 eV. A shell may have gaps between its marks, so its centre is a mean and needn't be a level. Weight in a distant band can pull a mark far out, and the centre too.", "The U lowers the filled states of the shell that it acts on and raises the empty ones, so these figures depend on its size.", "The shares of the highest filled and the lowest empty state are means over any states that are degenerate with them. Those within 0.3 eV can differ, since a flatter band nearby can outweigh that state.", "The rest of the states lies in shells that aren't named, such as most elements' outer s, or in no orbital, as between the atoms. Most metals' empty p shells aren't projected on, so their neighbours' counts and shares take in part of that weight.", "The empty d shell of Sr is projected on for the shares, and not for the counts.", "The d shells of Sr, Ce and Y are wide enough to take in part of the neighbours' states, so their weight in the filled states can be too high.", "These states are calculated without spin–orbit coupling, which would split Ce 4f.", "The remaining notes are on the crystal's structure and ground state.", "r²SCAN+U can choose the wrong magnetic order, or give one to a crystal that really has none.", "Where Cu is beyond divalent, the gap and the moments can be false: r²SCAN with a U gave both to LaCuO₃, whose films are paramagnetic metals (Wang et al., arXiv:2504.07369, 2025)."], "caution": "The crystal's structure or ground state is in some doubt; see the notes after the results.", "values": {"filled_shells": {"Ce 5d": {"electrons_per_atom": 1.4, "centre_eV": -3.8, "lower_mark_eV": -5.4, "upper_mark_eV": -2.1}, "Ce 4f": {"electrons_per_atom": 0.9, "centre_eV": -2.17, "lower_mark_eV": -3.7, "upper_mark_eV": -1.3}, "Y 4d": {"electrons_per_atom": 1.2, "centre_eV": -3.36, "lower_mark_eV": -5.1, "upper_mark_eV": -1.7}, "Cu 3d": {"electrons_per_atom": 9.2, "centre_eV": -3.92, "lower_mark_eV": -5.8, "upper_mark_eV": -1.5}, "Ru 4d": {"electrons_per_atom": 5.6, "centre_eV": -5.03, "lower_mark_eV": -7.5, "upper_mark_eV": -0.9}, "O 2p": {"electrons_per_atom": 5.0, "centre_eV": -3.11, "lower_mark_eV": -6.0, "upper_mark_eV": -1.2}}, "shares_within_0.3_eV_of_the_valence_band_top_percent": {"O 2p": 70, "Cu 3d": 24, "Ru 4d": 1, "the rest": 4}, "shares_within_0.3_eV_of_the_conduction_band_bottom_percent": {"Ru 4d": 70, "O 2p": 15, "Sr 4d": 1, "the rest": 13}, "shares_of_the_highest_filled_state_percent": {"O 2p": 73, "Cu 3d": 23, "Ru 4d": 1, "the rest": 3}, "shares_of_the_lowest_empty_state_percent": {"Ru 4d": 78, "O 2p": 1, "the rest": 20}}, "structure": {"cell": {"a": 3.845, "c": 28.439}, "sites": [["Sr", "2a", 0, 0, 0], ["Sr", "2a", 0, 0, 0.158], ["Ce", "2a", 0, 0, 0.2883], ["Y", "2a", 0, 0, 0.8776], ["Cu", "2a", 0, 0, 0.4352], ["Cu", "2a", 0, 0, 0.7259], ["Ru", "2a", 0, 0, 0.5814], ["O", "2a", 0, 0, 0.514], ["O", "2a", 0, 0, 0.6501], ["O", "4b", 0, 0.5, 0.0825], ["O", "4b", 0, 0.5, 0.233], ["O", "4b", 0, 0.5, 0.3311], ["O", "4b", 0, 0.5, 0.4306]], "relaxed_in": "r²SCAN+U (U = 3 eV on Cu)", "starting_structure": "a calculated one from the Materials Project"}, "ground_state": {"method": "r²SCAN+U", "program": "our DFT code", "energy_above_hull_meV_per_atom": 37, "magnetic_order": "antiferromagnetic"}, "notes_on_the_results": {"notes": ["The remaining notes are on the crystal's structure and ground state.", "The electrons with a U may settle in several states, and this is the lowest that a search found in this cell.", "The crystal has moments on Ru, which has no U, and in our tests on such compounds so narrow a gap in r²SCAN+U was typically a seventh of HSE06's.", "The ground state leaves out spin–orbit coupling, which is strong on Ru, and can change or remove the moments, and with them the order and any gap."]}, "run_times": {"this_property": ["Our DFT code, r²SCAN+U single point with density of states, 2 runs (34 atoms, 6×6×6 k-mesh, 1,210-point k-mesh for the density of states, spin-polarised): 11 to 15 min each on 16 vCPUs (Intel Xeon).", "Of these, the runs added for the analysis of the shells (methods run: r²SCAN+U) used 3.9 vCPU-hours.", "Of these, the runs added for the analysis of the band edges (methods run: r²SCAN+U) used 3.0 vCPU-hours.", "A calculation may also rest on runs that weren't added for it."]}}